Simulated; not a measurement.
{"formula": "K3TaTe2S2", "space_group": "Fmm2", "property": "band gap", "method": {"name": "HSE06, without phonons or spin–orbit coupling, but for the values that name the coupling", "program": "dft", "known_error": "In our tests on 150 semiconductors to which it gave 1 to 4 eV, HSE06 missed the measured gap by 0.3 eV on average, and was up to about 1 eV too narrow in ionic ones."}, "notes": ["The change that spin–orbit coupling makes to the gap is from HSE06 made self-consistent with it.", "In our tests on 16 gaps under 4 eV, HSE06 with the coupling was 0.2 eV narrower than measured on average, and it can be 1 eV narrower in an ionic crystal.", "Coordinates of k are in the reciprocal axes of the conventional cell."], "values": {"band_gap_eV": 2.37, "gap_type": "direct", "valence_top_at": "zone-boundary point k = (0, 0, 1)", "conduction_bottom_at": "zone-boundary point k = (0, 0, 1)", "least_direct_gap_eV": 2.37, "band_gap_with_spin_orbit_eV": 2.29, "least_direct_gap_with_spin_orbit_eV": 2.29}, "structure": {"cell": {"a": 10.708, "b": 11.998, "c": 8.454}, "sites": [["K", "4a", 0, 0, 0], ["K", "8b", 0.25, 0.25, 0.106], ["Ta", "4a", 0, 0, 0.5279], ["Te", "8c", 0, 0.1836, 0.3528], ["S", "8d", 0.1706, 0, 0.6824]], "relaxed_in": "r²SCAN+rVV10", "starting_structure": "a calculated one from the Open Quantum Materials Database"}, "ground_state": {"method": "r²SCAN+rVV10", "program": "dft", "energy_above_hull_meV_per_atom": 31, "band_gap_eV": 1.91, "band_gap_with_spin_orbit_eV": 1.84, "magnetic_order": "none"}, "run_times": {"this_property": ["HSE06 single point with band energies (8 atoms, 45 k-points, bands at 3 k-points): 30 s on 16 vCPUs (Intel Xeon).", "HSE06 single point (8 atoms, 16 k-points): 5 s on 16 vCPUs (AMD EPYC).", "HSE06+SOC single point (8 atoms, 16 k-points): 22 s on 16 vCPUs (AMD EPYC).", "Together these used 15 vCPU-minutes."]}}